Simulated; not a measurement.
{"formula": "CrAl", "space_group": "P4/nmm", "property": "magnetic ground state among collinear orders", "method": {"name": "r²SCAN", "program": "dft", "known_error": "On metals of V to Ni other than oxides and halides in our tests, it told rightly whether a magnet has a net moment or is an antiferromagnet in 82 of 96, made strong magnets' net moments 14% too large on average, and gave moments to 13 of 22 that have no magnetic order. Its competing phases and elements may have used any of our builds. Put on one zero, their energies agreed within 0.13 meV per atom in nine of ten, but about one magnetic run in fifty ended in another state."}, "notes": ["The moments are spins alone, and a site's is that within a sphere whose radius is about 0.4 of its atom's shortest bond.", "r²SCAN puts the magnetic metals Cr, Fe and Co too low in energy beside many of their compounds, so one that has been made can seem unstable, most of all where that element is among its competing phases.", "Plain r²SCAN's moments in the antiferromagnetic metals that we tested were about right where the measured ones are large, but 1 to 2 μB too high where those are about 2 μB or less. Plain r²SCAN also gives moments, small or large, to many metals that have no magnetic order."], "caution": "Some of these results are doubtful; see the notes after them.", "values": {"magnetic_order": "antiferromagnetic", "kind_of_order_is_decided_in_this_method": true, "net_moment_μB_per_formula_unit": 0.0, "site_moments_μB": {"Cr": [2.14, -2.14], "Al": [0.05, -0.05]}, "list_of_orders": [{"order": "the ground state's order (spins opposed in all of the Cr–Cr pairs at 2.52 Å and all at 5.07 Å)", "energy_meV_per_magnetic_atom": -240}, {"order": "spins opposed in all of the Cr–Cr pairs at 2.52 Å and none at 5.07 Å", "energy_meV_per_magnetic_atom": -167}, {"order": "spins opposed in half of the Cr–Cr pairs at 2.52 Å and half at 5.07 Å (0.7 μB on Cr)", "energy_meV_per_magnetic_atom": -5.1}, {"order": "no moments", "energy_meV_per_magnetic_atom": 0}]}, "structure": {"origin_choice": 2, "cell": {"a": 3.034, "c": 5.914}, "sites": [["Cr", "2c", 0.25, 0.25, 0.1121], ["Al", "2c", 0.25, 0.25, 0.6392]], "relaxed_in": "r²SCAN", "starting_structure": "a calculated one from the Alexandria database"}, "ground_state": {"method": "r²SCAN", "program": "dft", "energy_above_hull_meV_per_atom": 138}, "notes_on_the_results": {"notes": ["By their coarse meshes of k-points, the list's energies can be several meV off.", "The crystal lies 138 meV per atom above another structure of this formula, one built by analogy with a form of MnAl, in space group Pm-3m.", "Spins are opposed in all of the Cr–Cr pairs at 2.52 Å and in none at 3.03 Å. The spins form alternating (100) layers, 1.5 Å apart.", "This is the lowest state found from 23 collinear starts. The list's distances and energies, per Cr, are from rougher runs with fewer k-points, on one structure close to the final one. With the two compared states relaxed and with the full k-points, this state lies 138 meV per Cr below the state without moments."]}}